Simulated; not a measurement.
{"formula": "Ti2Te3Se", "space_group": "Pm", "property": "Bader charges", "method": {"name": "r²SCAN+rVV10, with Bader's analysis of the density", "program": "our DFT code", "known_error": "In our tests on over 100 crystals, our DFT code's and VASP's mean charges of an element differed by 0.01 e in the median, and by about 0.3 e at most, in perchlorates, where our DFT code's match a calculation with all the electrons."}, "notes": ["A Bader charge is not an oxidation state: in a salt it's usually smaller, and in an alloy it also counts how the atoms share the space.", "Our own script averages the atoms' charges, and gives any maximum of the density on a bond between two like atoms of a non-metal or metalloid to those atoms.", "Electrons between the atoms, as in an electride, count as an atom's unless the density has a maximum there.", "The values leave out spin–orbit coupling."], "structure": {"cell": {"a": 6.444, "b": 3.71, "c": 6.584, "beta": 90.28}, "sites": [["Ti", "1a", 0, 0, 0], ["Ti", "1b", 0.4832, 0.5, 0.9938], ["Te", "1a", 0.3224, 0, 0.7235], ["Te", "1a", 0.6597, 0, 0.2505], ["Te", "1b", 0.8233, 0.5, 0.7342], ["Se", "1b", 0.1592, 0.5, 0.2133]], "relaxed_in": "r²SCAN+rVV10", "starting_structure": "a calculated one from the Open Quantum Materials Database"}, "values": {"mean_charges_e": {"Ti": 1.53, "Te": -0.71, "Se": -0.95}, "mean_basin_volumes_Å3": {"Ti": 10.6, "Te": 35.3, "Se": 30.2}}, "ground_state": {"method": "r²SCAN+rVV10", "program": "our DFT code", "energy_above_hull_meV_per_atom": 6, "magnetic_order": "none"}, "run_times": {"this_property": ["Our DFT code, r²SCAN+rVV10 single point with Bader charges (6 atoms, 560 k-points): 18 s on 16 vCPUs (AMD EPYC)."]}}